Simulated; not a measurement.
{"formula": "TiMo2Ga", "space_group": "Ama2", "property": "plasma frequency and Fermi velocity", "method": {"name": "r²SCAN", "program": "The DFT code and BoltzTraP2 26.3.1", "known_error": "In our tests on 28 metals, its plasma frequencies missed the measured ones by 13% in the median and were mostly too high, most of all in the magnets Fe and FeSn, at 1.7 and 2.6 times the measured."}, "notes": ["BoltzTraP2 interpolated the bands from 686 irreducible k-points. The sums over the Fermi surface are at 300 K, without spin–orbit coupling. The plasma frequency is Drude's, unscreened. All electrons are taken to have one mean free path λ, which isn't calculated. Correlations that make electrons heavier are left out."], "values": {"plasma_frequency_eV": 3.03, "rms_fermi_velocity_1e5_m_per_s": 2.37, "resistivity_times_mean_free_path_1e-16_ohm_m2": 13.9, "lowest_plasma_frequency_eV": 2.8, "highest_plasma_frequency_eV": 3.36, "resistivity_times_mean_free_path_along_best_axis_1e-16_ohm_m2": 11.2, "resistivity_times_mean_free_path_along_worst_axis_1e-16_ohm_m2": 16.2}, "structure": {"cell": {"a": 4.992, "b": 6.955, "c": 7.036}, "sites": [["Ti", "4b", 0.25, 0.1298, 0], ["Mo", "4a", 0, 0, 0.3861], ["Mo", "4b", 0.25, 0.3717, 0.2536], ["Ga", "4b", 0.25, 0.2526, 0.6305]], "relaxed_in": "r²SCAN", "starting_structure": "a calculated one from the Open Quantum Materials Database"}, "ground_state": {"method": "r²SCAN", "program": "dft", "energy_above_hull_meV_per_atom": 48, "magnetic_order": "none"}, "notes_on_the_results": {"notes": ["The plasma frequency is 3.36 eV along b, 2.89 along c and 2.80 along a, with a root mean square of 3.03. On their own k-mesh, these sums have 0.95 states per eV and atom at the Fermi level.", "The resistivity times λ is 11.2 × 10⁻¹⁶ Ω m² along b, 15.4 along c and 16.2 along a, with a harmonic mean of 13.9."]}, "run_times": {"this_property": ["r²SCAN single point with band energies (8 atoms, 360 k-points, bands at 111 k-points): 32 s on 4 vCPUs (AMD EPYC).", "r²SCAN single point with band energies, 4 runs (8 atoms, 360 k-points): from 14 s (bands at 285 k-points) to 22 s (bands at 320 k-points) on 16 vCPUs (AMD EPYC), summing to 74 s.", "BoltzTraP2, band interpolation and Boltzmann transport, 3 runs (8 atoms, 8 bands): from 3 s (111 irreducible k-points) to 6 s (686 irreducible k-points) on 4 vCPUs (Intel Xeon), summing to 13 s.", "Together these used 23 vCPU-minutes."]}}